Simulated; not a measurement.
{"series": "Knocking F, kicked with any ligands of its own, off monoclinic HfO₂, along the normal", "what_changes": "the face and its ending, and with them the slab", "about": "These values are gathered from the members' own records, and the series may have further members that aren't given here. A pair of members is compared in the methods that have both. The methods disagree on it if two put it in opposite orders, each by more than any stated margin, and it's otherwise too close to tell if one is within that margin. Signs are counted likewise. A percentage is null where the mean size is within the margin. Agreement between methods doesn't show that they're right.", "quantities": [{"quantity": "the least kick that takes it off, in eV", "methods_and_checks": ["Molecular dynamics in r²SCAN in VASP, on few k-points, with each threshold found to within 3%. Where surfaces are compared, each has one site, chosen for its few bonds to the host, and beside a foreign atom if any is. It needn't be the easiest site. A group's atoms all get the same velocity, and the threshold for a recoil of just one of them could be quite different. A sample was searched again in other functionals. Three thresholds in r²SCAN were checked against electron-beam damage. A threshold's largest part is the energy to free an atom, which was checked by 24 elements' cohesive energies, without zero-point or spin–orbit terms. In r²SCAN those are a mean of 0.36 eV (6%) off, and the differences between elements 0.51 eV (25%), of which 94% have the right sign. The three thresholds meet the marks that were set beforehand, and those differences miss theirs, of 20%. Neither check has a surface of this sort, so it's unchecked."], "members": [{"member": "fluorinated monoclinic HfO₂(-111), with 18.3 F per nm²: F from atom 129, with 1 bond to Hf", "r²SCAN": 7.59}, {"member": "fluorinated monoclinic HfO₂(001), with 7.6 bridging F per nm²: F from atom 100, with 2 bonds to Hf", "note": "Its own record lists doubts.", "r²SCAN": 8.29}]}, {"quantity": "the frozen removal energy, in eV", "methods_and_checks": ["In VASP, on few k-points. The energy to take the kicked atoms far away with every atom frozen, theirs and the slab's, as single points on the r²SCAN structure. The slab and the free atoms are each neutral, and each the lowest that a few starting spins led to. The other methods start from r²SCAN's electronic states, and only rVV10 has long-range dispersion. Nothing relaxes, so it's more than a desorption energy. It can't be measured."], "members": [{"member": "fluorinated monoclinic HfO₂(-111), with 18.3 F per nm²: F from atom 129, with 1 bond to Hf", "r²SCAN": 7.15, "r²SCAN+rVV10": 7.22, "PBEsol": 7.45, "RPBE": 6.79, "HSE06": 6.9}, {"member": "fluorinated monoclinic HfO₂(001), with 7.6 bridging F per nm²: F from atom 100, with 2 bonds to Hf", "note": "Its own record lists doubts.", "r²SCAN": 7.33, "r²SCAN+rVV10": 7.41, "PBEsol": 7.58, "RPBE": 6.78, "HSE06": 7.09}], "agreement": {"margin": 0.1, "all methods": {"on_each_member's_sign": {"agree": 2, "disagree": 0}, "on_each_pair's_order": {"agree": 0, "disagree": 0, "too_close_to_tell": 1}}, "r²SCAN+rVV10 against r²SCAN": {"on_each_member's_sign": {"agree": 2, "disagree": 0}, "on_each_pair's_order": {"agree": 1, "disagree": 0}, "mean_difference": 0.075, "mean_absolute_difference_as_percent_of_the_mean_size": 1.0, "mean_absolute_difference_in_changes_between_members_as_percent_of_their_mean_size": 5.6}, "PBEsol against r²SCAN": {"on_each_member's_sign": {"agree": 2, "disagree": 0}, "on_each_pair's_order": {"agree": 1, "disagree": 0}, "mean_difference": 0.275, "mean_absolute_difference_as_percent_of_the_mean_size": 3.8, "mean_absolute_difference_in_changes_between_members_as_percent_of_their_mean_size": 27.8}, "RPBE against r²SCAN": {"on_each_member's_sign": {"agree": 2, "disagree": 0}, "on_each_pair's_order": {"agree": 0, "disagree": 0, "too_close_to_tell": 1}, "mean_difference": -0.455, "mean_absolute_difference_as_percent_of_the_mean_size": 6.3, "mean_absolute_difference_in_changes_between_members_as_percent_of_their_mean_size": 105.6}, "HSE06 against r²SCAN": {"on_each_member's_sign": {"agree": 2, "disagree": 0}, "on_each_pair's_order": {"agree": 1, "disagree": 0}, "mean_difference": -0.245, "mean_absolute_difference_as_percent_of_the_mean_size": 3.4, "mean_absolute_difference_in_changes_between_members_as_percent_of_their_mean_size": 5.6}}}]}